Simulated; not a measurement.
{"formula": "Mg5Sn2", "space_group": "Ibam", "property": "Bader charges", "method": {"name": "r²SCAN, with Bader's analysis of the density", "program": "our DFT code", "known_error": "In our tests on over 100 crystals, our DFT code's and VASP's mean charges of an element differed by 0.01 e in the median, and by about 0.3 e at most, in perchlorates, where our DFT code's match a calculation with all the electrons."}, "notes": ["Sites are numbered by element in the order of the structure's list, and are given only where an element's atoms differ by 0.05 e or more.", "A Bader charge is not an oxidation state: in a salt it's usually smaller, and in an alloy it also counts how the atoms share the space.", "Our own script averages the atoms' charges, and gives any maximum of the density on a bond between two like atoms of a non-metal or metalloid to those atoms.", "Electrons between the atoms, as in an electride, count as an atom's unless the density has a maximum there.", "The values leave out spin–orbit coupling."], "structure": {"cell": {"a": 7.305, "b": 14.08, "c": 6.277}, "sites": [["Mg", "4a", 0, 0, 0.25], ["Mg", "8g", 0, 0.229, 0.25], ["Mg", "8j", 0.1716, 0.4091, 0], ["Sn", "8j", 0.227, 0.6227, 0]], "relaxed_in": "r²SCAN", "starting_structure": "a calculated one, made by putting other elements into a structure from the Materials Project or the Crystallography Open Database and relaxing it with the learned potential PET-OMat"}, "values": {"mean_charges_e": {"Mg": 1.35, "Sn": -3.37}, "charges_of_unlike_sites_e": {"Mg1": 1.39, "Mg2": 1.42, "Mg3": 1.26}, "mean_basin_volumes_Å3": {"Mg": 9.3, "Sn": 57.5}}, "ground_state": {"method": "r²SCAN", "program": "our DFT code", "energy_above_hull_meV_per_atom": 85, "magnetic_order": "none"}, "run_times": {"this_property": ["Our DFT code, r²SCAN single point with Bader charges (14 atoms, 320 k-points): 16 s on 16 vCPUs (AMD EPYC)."]}}